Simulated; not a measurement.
{"formula": "Ba2Cu(PO4)2", "space_group": "C2/m", "property": "orbital make-up of the electronic states", "method": {"name": "r²SCAN, with Löwdin's projections of the states", "program": "our DFT code", "known_error": "In our tests on 61 crystals, our DFT code and VASP agreed within 0.05 eV on a centre and 1 point on a share nine times in ten, but another choice of orbitals often changes a share by 10 to 60% of itself, and typically moves a centre by 0.1 eV, or by 0.3 for an early metal's d and 0.7 for a metal's p."}, "notes": ["Our DFT code projects the states on free atoms' orbitals, made orthogonal by Löwdin's method, and our own script averages over energy, so counts and shares are approximate.", "A shell's centre is the mean energy of the middle 80% of its filled states, over all its element's atoms, and its marks are the means around their 10% and 90% points. Its count includes its share of the bonds, so a formally empty shell has one too.", "What a shell has below the lowest energy that is counted, as in the 2s bands of N, O and F, is left out, so its count can be short.", "Energies are from the valence-band top, and states are counted down to −12 eV, or −17 for Ba 5p. A shell may have gaps between its marks, so its centre is a mean and needn't be a level. Weight in a distant band can pull a mark far out, and the centre too.", "The shares of the highest filled and the lowest empty state are means over any states that are degenerate with them. Those within 0.3 eV can differ, since a flatter band nearby can outweigh that state.", "The rest of the states lies in shells that aren't named, such as most elements' outer s, or in no orbital, as between the atoms. Most metals' empty p shells aren't projected on, so their neighbours' counts and shares take in part of that weight.", "The empty d shell of Ba is projected on for the shares, and not for the counts.", "The d shell of Ba is wide enough to take in part of the neighbours' states, so its weight in the filled states can be too high.", "These states are calculated without spin–orbit coupling, which would split Ba 5p.", "The remaining notes are on the crystal's structure and ground state.", "r²SCAN can choose the wrong magnetic order, or give one to a crystal that really has none."], "caution": "The crystal's structure or ground state is in some doubt; see the notes after the results.", "structure": {"cell": {"a": 12.2, "b": 5.144, "c": 6.895, "beta": 105.63}, "sites": [["Ba", "4i", 0.3262, 0, 0.2853], ["Cu", "2a", 0, 0, 0], ["P", "4i", 0.3673, 0, 0.7985], ["O", "4i", 0.2455, 0, 0.6582], ["O", "4i", 0.4538, 0, 0.6767], ["O", "8j", 0.1216, 0.2559, 0.0626]], "relaxed_in": "r²SCAN", "starting_structure": "a calculated one from the Materials Project"}, "values": {"filled_shells": {"Ba 5p": {"electrons_per_atom": 5.9, "centre_eV": -10.52, "lower_mark_eV": -10.6, "upper_mark_eV": -9.2}, "Cu 3d": {"electrons_per_atom": 9.2, "centre_eV": -1.96, "lower_mark_eV": -4.4, "upper_mark_eV": -0.7}, "P 3p": {"electrons_per_atom": 1.1, "centre_eV": -5.12, "lower_mark_eV": -6.4, "upper_mark_eV": -2.9}, "O 2p": {"electrons_per_atom": 5.1, "centre_eV": -2.95, "lower_mark_eV": -6.4, "upper_mark_eV": -0.8}}, "shares_within_0.3_eV_of_the_valence_band_top_percent": {"O 2p": 65, "Cu 3d": 29, "Ba 5d": 1, "the rest": 4}, "shares_within_0.3_eV_of_the_conduction_band_bottom_percent": {"Cu 3d": 63, "O 2p": 30, "P 3p": 1, "Ba 5d": 1, "the rest": 6}, "shares_of_the_highest_filled_state_percent": {"O 2p": 67, "Cu 3d": 28, "Ba 5d": 1, "the rest": 4}, "shares_of_the_lowest_empty_state_percent": {"Cu 3d": 64, "O 2p": 28, "P 3p": 1, "Ba 5d": 1, "the rest": 6}}, "ground_state": {"method": "r²SCAN", "program": "our DFT code", "energy_above_hull_meV_per_atom": 0, "magnetic_order": "antiferromagnetic"}, "notes_on_the_results": {"notes": ["The highest energy at which Ba 5p holds most of the states is −10.28 eV, and the next band begins 1.75 eV above that.", "The remaining notes are on the crystal's structure and ground state.", "Without a U, the gap in r²SCAN of a compound with moments on an open d shell can be several times too narrow."]}, "run_times": {"this_property": ["Our DFT code, r²SCAN single point with density of states, 2 runs (26 atoms, 48 k-points, 486-point k-mesh for the density of states, spin-polarised): 1.9 to 2.4 min each on 16 vCPUs.", "Of these, the runs added for the analysis of the shells used 38 vCPU-minutes.", "Of these, the runs added for the analysis of the band edges used 30 vCPU-minutes."]}}